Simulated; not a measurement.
{"formula": "WPt9Zn2", "space_group": "P4/mmm", "property": "electric field gradients and quadrupole couplings", "method": {"name": "r²SCAN", "program": "dft", "known_error": "These runs use's own PAW data, which differ from the ground state's."}, "notes": ["The gradients are for atoms at rest. Vzz is the tensor's principal value of largest size. A coupling is the size of eQVzz/h, for the isotope's tabulated quadrupole moment Q (Stone, IAEA, INDC(NDS)-0833, 2021). A site's number counts its element's sites in the structure's order.", "Spin–orbit coupling is left out, which can move the gradients at and beside W and Pt. In our tests it moved some heavy elements' by next to nothing, and Bi's in Bi₂Se₃ by over half."], "caution": "Some of these results are doubtful; see the notes after them.", "values": {"sites": {"W": {"Vzz_1e21_V_per_m2": 3.71, "asymmetry": 0.0}, "Pt1": {"Vzz_1e21_V_per_m2": -5.71, "asymmetry": 0.0, "Vzz_axis": "along c"}, "Pt2": {"Vzz_1e21_V_per_m2": -8.67, "asymmetry": 0.01, "Vzz_axis": "at right angles to c"}, "Pt3": {"Vzz_1e21_V_per_m2": -6.15, "asymmetry": 0.0, "Vzz_axis": "along c"}, "Pt4": {"Vzz_1e21_V_per_m2": -8.16, "asymmetry": 0.13, "Vzz_axis": "at right angles to c"}, "Zn": {"Vzz_1e21_V_per_m2": 0.58, "asymmetry": 0.0, "isotope": "67Zn", "quadrupole_coupling_size_MHz": 1.71, "highest_NQR_line_MHz": 0.514}}}, "structure": {"cell": {"a": 3.92, "c": 11.671}, "sites": [["W", "1a", 0, 0, 0], ["Pt", "1c", 0.5, 0.5, 0], ["Pt", "2e", 0, 0.5, 0.5], ["Pt", "2h", 0.5, 0.5, 0.333], ["Pt", "4i", 0, 0.5, 0.164], ["Zn", "2g", 0, 0, 0.3405]], "relaxed_in": "r²SCAN", "starting_structure": "a calculated one from the Alexandria database"}, "ground_state": {"method": "r²SCAN", "program": "dft", "energy_above_hull_meV_per_atom": 0, "magnetic_order": "none"}, "notes_on_the_results": {"notes": ["At Pt2, a coarser mesh of k-points changes the gradient by 6%.", "By Löwdin's projections in the DFT code, Pt2's d orbitals hold 9.07 electrons, and dxy + dx²−y² − (dxz + dyz)/2 − dz² is +0.13, with z along the axis of Vzz; Pt3's d orbitals hold 9.08 electrons, and dxy + dx²−y² − (dxz + dyz)/2 − dz² is +0.13, with z along the axis of Vzz; Pt4's d orbitals hold 8.96 electrons, and dxy + dx²−y² − (dxz + dyz)/2 − dz² is 0.00, with z along the axis of Vzz. These counts move charge from anions to cations, so they compare only between sites with like neighbours, and to about 0.03 electron. A positive imbalance makes Vzz more positive, but uneven p orbitals, which aren't counted, often outweigh it.", "The gradient at Pt1, Pt2, Pt3 and Pt4 is what is left of large parts that cancel.", "At W and Zn, a coarser mesh of k-points may change the gradient by up to a quarter, or by 0.04 × 10²¹ V/m² where it is small.", "We haven't compared a gradient at W, Pt1, Pt2, Pt3 and Pt4 with measurement, so the known error doesn't cover it."]}, "run_times": {"this_property": ["r²SCAN single point with electric field gradients (12 atoms, 1,024 k-points): 59 s on 4 vCPUs (Intel Xeon).", "r²SCAN single point with electric field gradients on a coarser k-mesh as a check (12 atoms, 486 k-points): 56 s on 4 vCPUs (Intel Xeon).", "r²SCAN single point (12 atoms, 486 k-points): 38 s on 4 vCPUs (AMD EPYC).", "Together these used 10 vCPU-minutes."]}}